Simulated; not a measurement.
{"formula": "ZrC", "space_group": "Fm-3m", "property": "relaxed structure and ground state", "method": {"name": "PBE", "program": "VASP 6.6.1", "in_general": "The crystal is relaxed with density functional theory in VASP, a plane-wave PAW code, using PBE, a GGA functional, with spin. DFT starts from a learned potential's guess (PET-MAD or PET-OMat) where that lies near the starting structure, and from the starting structure too where the guess goes far. A few collinear magnetic orders are tried wherever a moment survives, and the relaxation keeps the starting symmetry unless such an order lowers it. All this is at 0 K, for perfectly ordered crystals, without zero-point energy, spin–orbit coupling, a Hubbard U or long-range dispersion forces. VASP gives the energies, forces and stresses, and our own optimiser moves the atoms and the cell, with the stress corrected for the finite cutoff."}, "structure": {"cell": {"a": 4.71}, "sites": [["Zr", "4a", 0, 0, 0], ["C", "4b", 0.5, 0.5, 0.5]], "relaxed_in": "PBE", "starting_structure": "a measured one from the Crystallography Open Database", "before_relaxation": {"space_group": "Fm-3m", "cell": {"a": 4.7}, "sites": [["Zr", "4a", 0, 0, 0], ["C", "4b", 0.5, 0.5, 0.5]]}}, "values": {"volume_Å3_per_atom": 13.06, "density_g_per_cm3": 6.56, "formation_energy_eV_per_atom": -0.857, "band_gap_eV": 0.0, "magnetic_order": "none"}, "measured": ["Measured at 298 K: a = 4.700 Å (Journal of Solid State Chemistry, 2012; COD 1562921). The relaxed volume is 0.6% larger."], "notes_on_the_results": {"notes": ["Relaxed ZrC: space group Fm-3m, 2 atoms in the primitive cell, 13.06 Å³ per atom, 6.56 g/cm³", "Neighbours: Zr has 6 C at 2.35 Å and 12 Zr at 3.33 Å [ZrC₆ octahedron]. C has 6 Zr at 2.35 Å.", "Formation energy: −0.857 eV per atom, from hcp Zr (space group P6_3/mmc) and graphite (space group P6_3/mmc).", "Magnetism: no moments. No lower state came from starting with parallel spins.", "Band gap (PBE): none, so it is a metal. Its electrons could fill whole bands, but these overlap the next by at least 1.30 eV. The density of states at the Fermi level, averaged over about 0.1 eV, is 0.15 per eV per atom."]}, "run_times": {"this_calculation": ["VASP, PBE single point, 3 runs (2 atoms, light settings): from 8 s (12×12×12 k-mesh) to 16 s (12×12×12 k-mesh, spin-polarised) on 16 vCPUs (AMD EPYC), summing to 36 s.", "The learned potential PET-OMat, finite-difference Hessian to precondition DFT's relaxation, 2 runs (2 atoms): 7 to 8 s each on 4 vCPUs.", "VASP, PBE relaxation, 2 runs (2 atoms): 10 s (12×12×12 k-mesh, 2 steps) and 10 s (16×16×16 k-mesh, 1 step) on 16 vCPUs.", "VASP, PBE single point with band energies (2 atoms, 12×12×12 k-mesh, bands at 145 k-points): 11 s on 16 vCPUs (AMD EPYC).", "Together these used 19 vCPU-minutes."]}}